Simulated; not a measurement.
{"formula": "La2ZnPdO6", "space_group": "P2_1/c", "property": "point defect", "of": {"defect": "La on Zn's site"}, "method": {"name": "DD-RSH-CAM supercell at one k-point, with the atoms held where r²SCAN left them after a search in PBEsol, and corrected for its size", "program": "VASP 6.6.1, with our DFT code for the band gap and the permittivities, and pydefect 0.10.1 for the correction"}, "notes": ["Charges from +1 to −1 were calculated, in a supercell of 80 atoms whose images lie 11.2 Å apart. There, at one mean-value k-point, away from Γ, VASP relaxed eight defect structures with PBEsol, and then, with r²SCAN, the best at each charge that the defect held. A relaxation stops, often at its first step in the second functional, once it is predicted to gain under 4 meV more in the first or 8 meV in the second, and that gain is counted. One that runs out of steps may have up to 50 meV left. The size correction (after Kumagai and Oba) uses a static permittivity of 22 to 23 by axis.", "Only the nearest neighbours are listed, so longer bonds may be left out.", "The remaining notes are on the crystal's structure and ground state.", "The gap of an oxide of Zn, Cd, In or tetravalent Sn in r²SCAN is often half the real one."], "caution": "Some of these results are doubtful; see the notes after them.", "values": {"host_band_gap_eV": 3.66, "stable_charges": [1, 0], "further_charges_may_be_stable": true, "transition_levels": [{"charges": "+1/0", "above_valence_band_eV": 2.79, "below_conduction_band_eV": 0.87}]}, "structure": {"cell": {"a": 5.583, "b": 5.652, "c": 9.673, "beta": 125.22}, "sites": [["La", "4e", 0.2594, 0.0451, 0.7496], ["Zn", "2a", 0, 0, 0], ["Pd", "2d", 0.5, 0, 0.5], ["O", "4e", 0.169, 0.0186, 0.253], ["O", "4e", 0.2573, 0.7064, 0.0448], ["O", "4e", 0.3409, 0.213, 0.0456]], "relaxed_in": "r²SCAN", "starting_structure": "a calculated one from the Alexandria database"}, "ground_state": {"method": "r²SCAN", "program": "our DFT code", "energy_above_hull_meV_per_atom": 0, "magnetic_order": "none"}, "notes_on_the_results": {"notes": ["VASP then ran DD-RSH-CAM on two of the defect's structures and on the perfect cell, with the atoms held. Those are the states that were stable in r²SCAN or might become so, with any other spin that lay lowest in PBEsol but that neither of the two could hold, and the hybrid hasn't tested any other charge. The valence-band top is the perfect cell's highest level, moved by r²SCAN's step from its k-point to the true top, and the gap of 3.7 eV is DD-RSH-CAM's by our DFT code. DD-RSH-CAM's share of exact exchange falls from 100% at short range to 15% at long range, which is the inverse of the crystal's electronic permittivity, and is half way between at 0.3 Å. Where a band edge is made of d levels whose shell isn't full, DD-RSH-CAM's gap can be far too wide: by 1 to 3 eV in the monoxides from MnO to NiO (Liu et al., 2020, J. Phys.: Condens. Matter 32, 015502). In our tests it is 0.7 eV too wide in TiO₂, whose shell is empty, and in LiCoO₂, whose cobalt has no moment, it is 6.5 eV where HSE06 gives 4.2.", "As the Fermi level rises through the gap, the defect's charge goes from +1 to 0. (+1/0) lies 2.79 eV above the valence-band top and 0.87 eV below the conduction-band bottom. No negative state was found to be stable in the gap (but no starting structure put a second electron into the first one's distortion).", "Counting from the valence-band top, the study from r²SCAN's energies, in HSE06's gap of 2.9 eV, has (+1/0) at 2.59 eV. That puts (+1/0) 0.34 eV below HSE06's conduction-band bottom. That study's energy at a charge of 0 isn't plain r²SCAN's, whose self-interaction tends to spread a carrier. The trapped electron's energy is taken from its orbital, as calculated in the same structure without that carrier. Not all of that study's levels are settled.", "At a charge of +1, it has 6 O at 2.26 Å, where Zn had 6 O at 2.07 Å. At a charge of 0, with one unpaired electron and 57% of the atoms' spin on one Pd, it has 6 O at 2.25 Å, where Zn had 6 O at 2.07 Å.", "At a charge of 0, DD-RSH-CAM leaves a force of 0.7 eV/Å, net of any in the perfect cell, on an atom, so that state might gain up to some tenths of an eV by relaxing. With self-interaction taken out, the study in r²SCAN traps an electron 0.34 eV from the conduction-band bottom, at a charge of 0. Methods can differ by half an eV or more on such a carrier, even on one structure.", "Where La has a partly filled d or f shell, its levels are less sure, since its structures and spins come from semilocal functionals, and a hybrid too can misplace such a shell. At a charge of −1 the extra electrons spread widely from each of the search's usual starting structures that settled in PBEsol, whose conduction band lies too low. So three distorted starting structures were relaxed again at a k-point where that band lies 0.17 eV higher. None gave a settled structure with those electrons localised in the gap. A DX centre isn't ruled out."], "on_the_method": {"known_error": "This sort of defect wasn't checked systematically, but donors' levels deeper than 0.1 eV were 0.4 eV from measured ones on average, and anion vacancies' 0.2 eV."}}, "run_times": {"this_property": ["Our DFT code, r²SCAN DFPT permittivity and Born charges with their ground state (20 atoms, 75 k-points, further k-points of its own for the field's response): 30 s on 16 vCPUs (AMD EPYC).", "Our DFT code, RPA@r²SCAN dielectric matrix at one q-point with its ground state (20 atoms, 2 k-points, 1,040 empty bands, 150 eV screening cutoff): 19 s on 16 vCPUs (Intel Xeon).", "Our DFT code, DD-RSH-CAM single point (20 atoms, 32 k-points): 2.0 min on 16 vCPUs (Intel Xeon).", "Our DFT code, r²SCAN single point (20 atoms, 36 k-points): 16 s on 4 vCPUs (Intel Xeon).", "Our DFT code, HSE06 single point (20 atoms, 32 k-points): 1.9 min on 16 vCPUs (Intel Xeon).", "Our DFT code, r²SCAN single point with band energies (20 atoms, 72 k-points, bands at 4 k-points): 24 s on 4 vCPUs (Intel Xeon).", "Our DFT code, r²SCAN DFPT Γ-point phonons, permittivity and Born charges with their ground state (20 atoms, 75 k-points, further k-points of its own for the field's response): 82 s on 16 vCPUs (Intel Xeon).", "pydefect, finite-size charge corrections, 12 runs: 2 to 3 s each on 4 vCPUs (AMD EPYC), summing to 26 s.", "Its runs, timed or not, include those on the perfect crystal, and the semilocal search for the defect's structures."]}}